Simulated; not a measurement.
{"formula": "CsNa3Li12Ge4O16", "space_group": "I4/m", "property": "shifts of the vibrations at Γ with pressure", "method": {"name": "harmonic modes at Γ, from force constants by perturbation theory in r²SCAN, in cells with 2% less and more volume, with the shape and atoms relaxed", "program": "The DFT code, with our own scripts for the modes and their slopes", "known_error": "In our tests on 14 insulators without moments, half of 62 measured slopes, all under 10 cm⁻¹ per GPa, were met within 0.4, and nine in ten within 1.1."}, "notes": ["A Grüneisen parameter is −d ln ν/d ln V, and a slope is that times the frequency over the bulk modulus, both at zero pressure and 0 K.", "In our tests, two codes' Grüneisen parameters differed by up to 0.15 for lines above 170 cm⁻¹, and mostly by up to 0.4 for those from 90 to 150, and none under 90 was compared. For a line near 90 cm⁻¹ that pressure softens fast, they were −5.9 and −4.4.", "Polar modes are taken at their transverse frequencies.", "The remaining notes are on the crystal's structure and ground state.", "The gap in r²SCAN is typically 20 to 30% too narrow, by our tests."], "values": {"highest_mode_slope_cm-1_per_GPa": 6.8, "highest_mode_gruneisen_parameter": 0.62, "least_gruneisen_parameter_of_modes_from_50_cm-1": -0.2, "modes": [{"frequency_cm-1": 59, "symmetry": "Au", "allowed_in": "infrared", "gruneisen_parameter": 5.0, "slope_cm-1_per_GPa": 4.1, "kinetic_energy_and_motion": "Cs 45%, Na 37%"}, {"frequency_cm-1": 77, "symmetry": "Eu", "allowed_in": "infrared", "gruneisen_parameter": 5.0, "slope_cm-1_per_GPa": 5.4, "kinetic_energy_and_motion": "Na 54%, Cs 40%"}, {"frequency_cm-1": 93, "symmetry": "Bg", "allowed_in": "Raman", "gruneisen_parameter": 0.6, "slope_cm-1_per_GPa": 0.8, "kinetic_energy_and_motion": "O 72%; turns GeO₄ groups"}, {"frequency_cm-1": 98, "symmetry": "Eu", "allowed_in": "infrared", "gruneisen_parameter": 3.0, "slope_cm-1_per_GPa": 4.1, "kinetic_energy_and_motion": "Cs 36%, Na 33%"}, {"frequency_cm-1": 103, "symmetry": "Eg", "allowed_in": "Raman", "gruneisen_parameter": 1.3, "slope_cm-1_per_GPa": 1.8, "kinetic_energy_and_motion": "O 45%, Ge 36%; shifts GeO₄ groups"}, {"frequency_cm-1": 108, "symmetry": "Ag", "allowed_in": "Raman", "gruneisen_parameter": -0.2, "slope_cm-1_per_GPa": -0.3, "kinetic_energy_and_motion": "Ge 58%, O 31%; shifts GeO₄ groups"}, {"frequency_cm-1": 121, "symmetry": "Au", "allowed_in": "infrared", "gruneisen_parameter": 2.9, "slope_cm-1_per_GPa": 4.9, "kinetic_energy_and_motion": "Na 92%"}, {"frequency_cm-1": 125, "symmetry": "Bg", "allowed_in": "Raman", "gruneisen_parameter": 1.0, "slope_cm-1_per_GPa": 1.8, "kinetic_energy_and_motion": "O 56%, Ge 40%; shifts GeO₄ groups"}, {"frequency_cm-1": 132, "symmetry": "Eu", "allowed_in": "infrared", "gruneisen_parameter": 1.2, "slope_cm-1_per_GPa": 2.3, "kinetic_energy_and_motion": "Ge 36%, O 28%, Na 28%"}, {"frequency_cm-1": 134, "symmetry": "Bu", "allowed_in": "neither Raman nor infrared", "gruneisen_parameter": 1.3, "slope_cm-1_per_GPa": 2.4, "kinetic_energy_and_motion": "O 70%, Ge 26%"}, {"frequency_cm-1": 143, "symmetry": "Au", "allowed_in": "infrared", "gruneisen_parameter": 1.9, "slope_cm-1_per_GPa": 3.7, "kinetic_energy_and_motion": "Na 52%, Cs 37%"}, {"frequency_cm-1": 149, "symmetry": "Ag", "allowed_in": "Raman", "gruneisen_parameter": 1.0, "slope_cm-1_per_GPa": 2.0, "kinetic_energy_and_motion": "O 85%; turns GeO₄ groups"}, {"frequency_cm-1": 151, "symmetry": "Eg", "allowed_in": "Raman", "gruneisen_parameter": 1.9, "slope_cm-1_per_GPa": 4.0, "kinetic_energy_and_motion": "Na 83%"}, {"frequency_cm-1": 160, "symmetry": "Bu", "allowed_in": "neither Raman nor infrared", "gruneisen_parameter": 0.4, "slope_cm-1_per_GPa": 1.0, "kinetic_energy_and_motion": "O 54%, Ge 39%"}, {"frequency_cm-1": 168, "symmetry": "Eu", "allowed_in": "infrared", "gruneisen_parameter": 1.8, "slope_cm-1_per_GPa": 4.2, "kinetic_energy_and_motion": "Na 59%, O 18%"}, {"frequency_cm-1": 170, "symmetry": "Eg", "allowed_in": "Raman", "gruneisen_parameter": 0.93, "slope_cm-1_per_GPa": 2.2, "kinetic_energy_and_motion": "O 65%, Ge 18%, Li 16%"}, {"frequency_cm-1": 175, "symmetry": "Bg", "allowed_in": "Raman", "gruneisen_parameter": 1.25, "slope_cm-1_per_GPa": 3.1, "kinetic_energy_and_motion": "Na 51%, Ge 33%"}, {"frequency_cm-1": 180, "symmetry": "Ag", "allowed_in": "Raman", "gruneisen_parameter": 1.44, "slope_cm-1_per_GPa": 3.6, "kinetic_energy_and_motion": "Ge 57%, O 33%; shifts GeO₄ groups"}, {"frequency_cm-1": 193, "symmetry": "Bg", "allowed_in": "Raman", "gruneisen_parameter": 1.64, "slope_cm-1_per_GPa": 4.4, "kinetic_energy_and_motion": "Ge 38%, Na 31%, O 26%; shifts GeO₄ groups"}, {"frequency_cm-1": 216, "symmetry": "Bu", "allowed_in": "neither Raman nor infrared", "gruneisen_parameter": 1.49, "slope_cm-1_per_GPa": 4.5, "kinetic_energy_and_motion": "O 81%; turns GeO₄ groups"}, {"frequency_cm-1": 225, "symmetry": "Au", "allowed_in": "infrared", "gruneisen_parameter": 2.07, "slope_cm-1_per_GPa": 6.5, "kinetic_energy_and_motion": "O 84%; turns GeO₄ groups"}, {"frequency_cm-1": 231, "symmetry": "Eu", "allowed_in": "infrared", "gruneisen_parameter": 1.38, "slope_cm-1_per_GPa": 4.5, "kinetic_energy_and_motion": "O 87%; turns GeO₄ groups"}, {"frequency_cm-1": 235, "symmetry": "Eg", "allowed_in": "Raman", "gruneisen_parameter": 1.13, "slope_cm-1_per_GPa": 3.7, "kinetic_energy_and_motion": "O 80%; turns GeO₄ groups"}, {"frequency_cm-1": 237, "symmetry": "Au", "allowed_in": "infrared", "gruneisen_parameter": 0.71, "slope_cm-1_per_GPa": 2.4, "kinetic_energy_and_motion": "Li 65%, O 22%"}, {"frequency_cm-1": 238, "symmetry": "Ag", "allowed_in": "Raman", "gruneisen_parameter": 1.67, "slope_cm-1_per_GPa": 5.5, "kinetic_energy_and_motion": "Li 58%, O 29%"}, {"frequency_cm-1": 243, "symmetry": "Bu", "allowed_in": "neither Raman nor infrared", "gruneisen_parameter": 1.44, "slope_cm-1_per_GPa": 4.9, "kinetic_energy_and_motion": "Li 64%, O 34%"}, {"frequency_cm-1": 258, "symmetry": "Eg", "allowed_in": "Raman", "gruneisen_parameter": 1.8, "slope_cm-1_per_GPa": 6.5, "kinetic_energy_and_motion": "Li 54%, O 39%"}, {"frequency_cm-1": 259, "symmetry": "Au", "allowed_in": "infrared", "gruneisen_parameter": 1.58, "slope_cm-1_per_GPa": 5.7, "kinetic_energy_and_motion": "O 83%; turns GeO₄ groups"}, {"frequency_cm-1": 274, "symmetry": "Eu", "allowed_in": "infrared", "gruneisen_parameter": 1.44, "slope_cm-1_per_GPa": 5.5, "kinetic_energy_and_motion": "Li 65%, O 21%"}, {"frequency_cm-1": 288, "symmetry": "Bg", "allowed_in": "Raman", "gruneisen_parameter": 0.51, "slope_cm-1_per_GPa": 2.1, "kinetic_energy_and_motion": "O 52%, Li 39%"}, {"frequency_cm-1": 298, "symmetry": "Eu", "allowed_in": "infrared", "gruneisen_parameter": 0.36, "slope_cm-1_per_GPa": 1.5, "kinetic_energy_and_motion": "O 63%, Li 25%; bends GeO₄ groups"}, {"frequency_cm-1": 311, "symmetry": "Bu", "allowed_in": "neither Raman nor infrared", "gruneisen_parameter": 0.51, "slope_cm-1_per_GPa": 2.2, "kinetic_energy_and_motion": "Li 54%, O 45%"}, {"frequency_cm-1": 322, "symmetry": "Ag", "allowed_in": "Raman", "gruneisen_parameter": 0.44, "slope_cm-1_per_GPa": 2.0, "kinetic_energy_and_motion": "O 49%, Li 46%"}, {"frequency_cm-1": 325, "symmetry": "Bg", "allowed_in": "Raman", "gruneisen_parameter": 1.55, "slope_cm-1_per_GPa": 7.0, "kinetic_energy_and_motion": "Li 77%, O 18%"}, {"frequency_cm-1": 341, "symmetry": "Bg", "allowed_in": "Raman", "gruneisen_parameter": 0.33, "slope_cm-1_per_GPa": 1.6, "kinetic_energy_and_motion": "O 47%, Li 32%, Ge 19%; bends GeO₄ groups"}, {"frequency_cm-1": 341, "symmetry": "Ag", "allowed_in": "Raman", "gruneisen_parameter": 1.33, "slope_cm-1_per_GPa": 6.3, "kinetic_energy_and_motion": "O 64%, Li 35%; bends GeO₄ groups"}, {"frequency_cm-1": 343, "symmetry": "Eu", "allowed_in": "infrared", "gruneisen_parameter": 0.69, "slope_cm-1_per_GPa": 3.3, "kinetic_energy_and_motion": "O 48%, Li 27%, Ge 25%; bends GeO₄ groups"}, {"frequency_cm-1": 344, "symmetry": "Eg", "allowed_in": "Raman", "gruneisen_parameter": 1.54, "slope_cm-1_per_GPa": 7.4, "kinetic_energy_and_motion": "Li 56%, O 38%"}, {"frequency_cm-1": 345, "symmetry": "Au", "allowed_in": "infrared", "gruneisen_parameter": 0.95, "slope_cm-1_per_GPa": 4.6, "kinetic_energy_and_motion": "O 47%, Li 36%, Ge 17%; bends GeO₄ groups"}, {"frequency_cm-1": 357, "symmetry": "Eu", "allowed_in": "infrared", "gruneisen_parameter": 0.75, "slope_cm-1_per_GPa": 3.8, "kinetic_energy_and_motion": "O 49%, Li 38%; bends GeO₄ groups"}, {"frequency_cm-1": 367, "symmetry": "Au", "allowed_in": "infrared", "gruneisen_parameter": 0.68, "slope_cm-1_per_GPa": 3.5, "kinetic_energy_and_motion": "O 84%, Li 15%; bends GeO₄ groups"}, {"frequency_cm-1": 369, "symmetry": "Bg", "allowed_in": "Raman", "gruneisen_parameter": 0.59, "slope_cm-1_per_GPa": 3.1, "kinetic_energy_and_motion": "O 68%, Li 26%; bends GeO₄ groups"}, {"frequency_cm-1": 369, "symmetry": "Ag", "allowed_in": "Raman", "gruneisen_parameter": 1.16, "slope_cm-1_per_GPa": 6.0, "kinetic_energy_and_motion": "O 46%, Li 44%"}, {"frequency_cm-1": 371, "symmetry": "Bu", "allowed_in": "neither Raman nor infrared", "gruneisen_parameter": 2.37, "slope_cm-1_per_GPa": 12.3, "kinetic_energy_and_motion": "Li 69%, O 30%"}, {"frequency_cm-1": 391, "symmetry": "Eg", "allowed_in": "Raman", "gruneisen_parameter": 0.94, "slope_cm-1_per_GPa": 5.2, "kinetic_energy_and_motion": "O 67%, Li 33%; bends GeO₄ groups"}, {"frequency_cm-1": 402, "symmetry": "Eu", "allowed_in": "infrared", "gruneisen_parameter": 1.11, "slope_cm-1_per_GPa": 6.2, "kinetic_energy_and_motion": "Li 55%, O 41%"}, {"frequency_cm-1": 421, "symmetry": "Bu", "allowed_in": "neither Raman nor infrared", "gruneisen_parameter": 1.51, "slope_cm-1_per_GPa": 8.9, "kinetic_energy_and_motion": "Li 54%, O 44%"}, {"frequency_cm-1": 429, "symmetry": "Au", "allowed_in": "infrared", "gruneisen_parameter": 1.58, "slope_cm-1_per_GPa": 9.5, "kinetic_energy_and_motion": "Li 88%"}, {"frequency_cm-1": 432, "symmetry": "Ag", "allowed_in": "Raman", "gruneisen_parameter": 1.0, "slope_cm-1_per_GPa": 6.0, "kinetic_energy_and_motion": "O 59%, Li 32%; bends GeO₄ groups"}, {"frequency_cm-1": 437, "symmetry": "Eg", "allowed_in": "Raman", "gruneisen_parameter": 1.31, "slope_cm-1_per_GPa": 8.0, "kinetic_energy_and_motion": "Li 71%, O 25%"}, {"frequency_cm-1": 442, "symmetry": "Bg", "allowed_in": "Raman", "gruneisen_parameter": 1.28, "slope_cm-1_per_GPa": 7.9, "kinetic_energy_and_motion": "Li 62%, O 37%"}, {"frequency_cm-1": 474, "symmetry": "Ag", "allowed_in": "Raman", "gruneisen_parameter": 1.29, "slope_cm-1_per_GPa": 8.5, "kinetic_energy_and_motion": "Li 83%"}, {"frequency_cm-1": 480, "symmetry": "Au", "allowed_in": "infrared", "gruneisen_parameter": 1.71, "slope_cm-1_per_GPa": 11.5, "kinetic_energy_and_motion": "Li 75%, O 23%"}, {"frequency_cm-1": 481, "symmetry": "Eu", "allowed_in": "infrared", "gruneisen_parameter": 1.36, "slope_cm-1_per_GPa": 9.2, "kinetic_energy_and_motion": "Li 82%"}, {"frequency_cm-1": 489, "symmetry": "Eg", "allowed_in": "Raman", "gruneisen_parameter": 1.66, "slope_cm-1_per_GPa": 11.4, "kinetic_energy_and_motion": "Li 74%, O 24%"}, {"frequency_cm-1": 498, "symmetry": "Bg", "allowed_in": "Raman", "gruneisen_parameter": 1.22, "slope_cm-1_per_GPa": 8.5, "kinetic_energy_and_motion": "Li 72%, O 25%"}, {"frequency_cm-1": 512, "symmetry": "Bu", "allowed_in": "neither Raman nor infrared", "gruneisen_parameter": 1.54, "slope_cm-1_per_GPa": 11.0, "kinetic_energy_and_motion": "Li 58%, O 40%"}, {"frequency_cm-1": 528, "symmetry": "Eu", "allowed_in": "infrared", "gruneisen_parameter": 1.37, "slope_cm-1_per_GPa": 10.1, "kinetic_energy_and_motion": "Li 79%, O 18%"}, {"frequency_cm-1": 531, "symmetry": "Bg", "allowed_in": "Raman", "gruneisen_parameter": 1.15, "slope_cm-1_per_GPa": 8.6, "kinetic_energy_and_motion": "Li 84%"}, {"frequency_cm-1": 534, "symmetry": "Ag", "allowed_in": "Raman", "gruneisen_parameter": 1.31, "slope_cm-1_per_GPa": 9.8, "kinetic_energy_and_motion": "Li 92%"}, {"frequency_cm-1": 536, "symmetry": "Au", "allowed_in": "infrared", "gruneisen_parameter": 1.9, "slope_cm-1_per_GPa": 14.3, "kinetic_energy_and_motion": "Li 78%, O 21%"}, {"frequency_cm-1": 549, "symmetry": "Eg", "allowed_in": "Raman", "gruneisen_parameter": 1.67, "slope_cm-1_per_GPa": 12.9, "kinetic_energy_and_motion": "Li 71%, O 26%"}, {"frequency_cm-1": 554, "symmetry": "Eu", "allowed_in": "infrared", "gruneisen_parameter": 1.26, "slope_cm-1_per_GPa": 9.8, "kinetic_energy_and_motion": "Li 85%"}, {"frequency_cm-1": 554, "symmetry": "Bu", "allowed_in": "neither Raman nor infrared", "gruneisen_parameter": 1.46, "slope_cm-1_per_GPa": 11.3, "kinetic_energy_and_motion": "Li 75%, O 20%"}, {"frequency_cm-1": 562, "symmetry": "Bg", "allowed_in": "Raman", "gruneisen_parameter": 1.48, "slope_cm-1_per_GPa": 11.7, "kinetic_energy_and_motion": "Li 80%, O 18%"}, {"frequency_cm-1": 575, "symmetry": "Ag", "allowed_in": "Raman", "gruneisen_parameter": 1.3, "slope_cm-1_per_GPa": 10.5, "kinetic_energy_and_motion": "Li 74%, O 23%"}, {"frequency_cm-1": 717, "symmetry": "Eu", "allowed_in": "infrared", "gruneisen_parameter": 0.56, "slope_cm-1_per_GPa": 5.6, "kinetic_energy_and_motion": "O 82%, Ge 16%; stretches Ge–O antisymmetrically"}, {"frequency_cm-1": 718, "symmetry": "Ag", "allowed_in": "Raman", "gruneisen_parameter": 0.59, "slope_cm-1_per_GPa": 5.9, "kinetic_energy_and_motion": "O 84%; stretches Ge–O antisymmetrically"}, {"frequency_cm-1": 718, "symmetry": "Bu", "allowed_in": "neither Raman nor infrared", "gruneisen_parameter": 0.59, "slope_cm-1_per_GPa": 6.0, "kinetic_energy_and_motion": "O 81%, Ge 19%; stretches Ge–O antisymmetrically"}, {"frequency_cm-1": 725, "symmetry": "Bg", "allowed_in": "Raman", "gruneisen_parameter": 0.56, "slope_cm-1_per_GPa": 5.7, "kinetic_energy_and_motion": "O 82%, Ge 16%; stretches Ge–O antisymmetrically"}, {"frequency_cm-1": 731, "symmetry": "Eg", "allowed_in": "Raman", "gruneisen_parameter": 0.59, "slope_cm-1_per_GPa": 6.1, "kinetic_energy_and_motion": "O 79%, Ge 20%; stretches Ge–O antisymmetrically"}, {"frequency_cm-1": 732, "symmetry": "Au", "allowed_in": "infrared", "gruneisen_parameter": 0.57, "slope_cm-1_per_GPa": 5.8, "kinetic_energy_and_motion": "O 79%, Ge 20%; stretches Ge–O antisymmetrically"}, {"frequency_cm-1": 739, "symmetry": "Ag", "allowed_in": "Raman", "gruneisen_parameter": 0.66, "slope_cm-1_per_GPa": 6.8, "kinetic_energy_and_motion": "O 79%, Ge 20%; stretches Ge–O antisymmetrically"}, {"frequency_cm-1": 743, "symmetry": "Bg", "allowed_in": "Raman", "gruneisen_parameter": 0.65, "slope_cm-1_per_GPa": 6.8, "kinetic_energy_and_motion": "O 84%, Ge 15%; stretches Ge–O antisymmetrically"}, {"frequency_cm-1": 762, "symmetry": "Eu", "allowed_in": "infrared", "gruneisen_parameter": 0.65, "slope_cm-1_per_GPa": 6.9, "kinetic_energy_and_motion": "O 86%; stretches Ge–O"}, {"frequency_cm-1": 767, "symmetry": "Ag", "allowed_in": "Raman", "gruneisen_parameter": 0.56, "slope_cm-1_per_GPa": 6.0, "kinetic_energy_and_motion": "O 97%; stretches Ge–O symmetrically"}, {"frequency_cm-1": 784, "symmetry": "Eu", "allowed_in": "infrared", "gruneisen_parameter": 0.65, "slope_cm-1_per_GPa": 7.2, "kinetic_energy_and_motion": "O 85%; stretches Ge–O"}, {"frequency_cm-1": 784, "symmetry": "Bg", "allowed_in": "Raman", "gruneisen_parameter": 0.62, "slope_cm-1_per_GPa": 6.8, "kinetic_energy_and_motion": "O 90%; stretches Ge–O"}], "bulk_modulus_GPa": 71, "percent_change_of_axes_for_1_percent_of_volume": {"a": 0.36, "c": 0.28}}, "structure": {"cell": {"a": 11.141, "c": 6.472}, "sites": [["Cs", "2a", 0, 0, 0], ["Na", "2b", 0, 0, 0.5], ["Na", "4d", 0, 0.5, 0.25], ["Li", "8h", 0.0787, 0.284, 0], ["Li", "16i", 0.1013, 0.7662, 0.2547], ["Ge", "8h", 0.2184, 0.5812, 0], ["O", "8h", 0.096, 0.6798, 0], ["O", "8h", 0.1617, 0.4321, 0], ["O", "16i", 0.0894, 0.1938, 0.2748]], "relaxed_in": "r²SCAN", "starting_structure": "a calculated one from the Materials Project"}, "ground_state": {"method": "r²SCAN", "program": "dft", "energy_above_hull_meV_per_atom": 1, "magnetic_order": "none"}, "notes_on_the_results": {"notes": ["A separate calculation of its harmonic spectrum, by frozen waves, found no imaginary mode at its own wavevectors."]}, "run_times": {"this_property": ["r²SCAN relaxation in a fixed cell, 5 runs (36 atoms, 96 k-points): from 10 s (1 step) to 24 s (4 steps) on 16 vCPUs (AMD EPYC), summing to 82 s.", "r²SCAN DFPT Γ-point phonons with their ground state, 3 runs (36 atoms, 24 k-points): 76 s to 1.7 min each on 16 vCPUs (Intel Xeon), summing to 4.6 min.", "Together these used 95 vCPU-minutes."]}}